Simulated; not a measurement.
{"formula": "NiScGaO4", "space_group": "Imma", "property": "magnetic ordering temperature, exchange couplings and magnons", "method": {"name": "r²SCAN+U (U = 2.4 eV on Ni) fit to collinear orders' energies, with a classical Monte Carlo", "program": "The DFT code and UppASD 6.0.2", "known_error": "On oxides and fluorides with a U it was mostly too low, and came within a quarter of the measured ordering temperature for 7 of 9 in our first test but only 1 of 11 in a second, where it gave 0.1 to 2 times the measured one, and it was far too high for a ferromagnetic iodide."}, "notes": ["These values belong to the calculated collinear order, which may well not be the real one, and another order would have others.", "The couplings are from the energies of collinear orders, with the relaxed crystal held. 15 runs were made, in cells of up to 28 atoms. The k-meshes have 32 to 64 points.", "The model leaves out anisotropy, which can hold a collinear order against a small gain.", "The Curie–Weiss temperature is much rougher than an ordering temperature, and can have the wrong sign where couplings compete.", "A coupling's neighbours are the number of such pairs that an atom of its first site has, on average.", "With the same couplings, quantum spins S would have mean-field and Curie–Weiss temperatures (S + 1)/S times as large as these classical ones.", "With a U the couplings and magnons may still be too strong. Classical spins order too low, which can hide that in the temperature.", "The remaining notes are on the crystal's structure and ground state.", "In our tests on oxides of divalent Mn or Ni, the gap in r²SCAN with a U was mostly too narrow, by up to 1.8 eV.", "r²SCAN+U can choose the wrong magnetic order, or give one to a crystal that really has none."], "caution": "Some of these results are doubtful; see the notes after them.", "values": {"neel_temperature_K": null, "mean_field_temperature_K": null, "curie_weiss_temperature_K": -14, "model_keeps_the_order": false, "magnon_bandwidth_meV": null, "mean_spins_with_what_they_induce_μB": {"Ni": 2.0}, "chief_couplings": [{"pair": "Ni–Ni", "distance_Å": 2.96, "neighbours": 2, "spins": "parallel", "J_meV": 2.44}, {"pair": "Ni–Ni", "distance_Å": 5.18, "neighbours": 4, "spins": "opposed", "J_meV": 0.11}, {"pair": "Ni–Ni", "distance_Å": 5.93, "neighbours": 2, "spins": "parallel", "J_meV": -0.62}, {"pair": "Ni–Ni", "distance_Å": 5.97, "neighbours": 4, "spins": "opposed", "J_meV": -0.83}, {"pair": "Ni–Ni", "distance_Å": 5.97, "neighbours": 4, "spins": "opposed", "J_meV": -0.65}, {"pair": "Ni–Ni", "distance_Å": 6.09, "neighbours": 2, "spins": "parallel", "J_meV": -0.86}, {"pair": "Ni–Ni", "distance_Å": 6.77, "neighbours": 4, "spins": "parallel", "J_meV": -0.04}]}, "structure": {"cell": {"a": 5.93, "b": 6.087, "c": 8.394}, "sites": [["Ni", "4c", 0.25, 0.25, 0.25], ["Sc", "4a", 0, 0, 0], ["Ga", "4e", 0, 0.25, 0.6269], ["O", "8h", 0, 0.0063, 0.2493], ["O", "8i", 0.2421, 0.25, 0.0017]], "relaxed_in": "r²SCAN+U (U = 2.4 eV on Ni)", "starting_structure": "a calculated one from the Alexandria database"}, "ground_state": {"method": "r²SCAN+U", "program": "dft", "energy_above_hull_meV_per_atom": 29, "magnetic_order": "antiferromagnetic"}, "notes_on_the_results": {"notes": ["They are fitted to E = −Σ J e·e over pairs of unit vectors, so a positive J favours parallel spins. There are 7 couplings, out to 6.8 Å, which take in those of longer bonds. The fit misses the energies by 0.01 meV per spin, where those energies span 11 meV per spin.", "All of one atom's couplings add up to: Ni +7.20 meV. In such a sum each counts as positive where it favours this order. In the model, parallel spins lie 5.5 meV per spin above this order, with the structure held.", "Cooled in UppASD, the model ends in a spiral or canted state, 0.14 meV per spin below this order. That gain is 3.8% of the cooled state's energy. In that state the Ni–Ni pairs at 5.97 Å that are opposed in this order have a mean cosine of −0.71, and the Ni–Ni pairs at 6.09 Å that are parallel in this order have a mean cosine of 0.00.", "In a classical Monte Carlo (UppASD) the cooled state orders at 16 K, against 29 K in mean field. Since that state isn't the collinear order that was calculated, neither of its temperatures is given as a value."]}, "run_times": {"this_property": ["r²SCAN+U single point, 5 runs (spin-polarised): from 14 s (14 atoms, 4×4×4 k-mesh) to 37 s (28 atoms, 36 k-points) on 4 vCPUs (AMD EPYC), summing to 1.9 min.", "r²SCAN+U single point, 10 runs (28 atoms, 32 k-points, spin-polarised): 9 to 18 s each on 16 vCPUs (AMD EPYC), summing to 2.1 min.", "UppASD, classical Heisenberg Monte Carlo temperature scan with the model's ground state (4 spins and 44 couplings per cell, supercells of some thousands of spins): 44 s on 16 vCPUs (AMD EPYC).", "Together these used 53 vCPU-minutes."]}}